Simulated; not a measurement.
{"formula": "Sc6WTe2", "space_group": "P-62m", "property": "Bader charges", "method": {"name": "r²SCAN, with Bader's analysis of the density", "program": "our DFT code", "known_error": "In our tests on over 100 crystals, our DFT code's and VASP's mean charges of an element differed by 0.01 e in the median, and by about 0.3 e at most, in perchlorates, where our DFT code's match a calculation with all the electrons."}, "notes": ["Sites are numbered by element in the order of the structure's list, and are given only where an element's atoms differ by 0.05 e or more.", "A Bader charge is not an oxidation state: in a salt it's usually smaller, and in an alloy it also counts how the atoms share the space.", "Our own script averages the atoms' charges, and gives any maximum of the density on a bond between two like atoms of a non-metal or metalloid to those atoms.", "Electrons between the atoms, as in an electride, count as an atom's unless the density has a maximum there.", "The values leave out spin–orbit coupling."], "structure": {"cell": {"a": 7.663, "c": 4.063}, "sites": [["Sc", "3f", 0.3877, 0, 0], ["Sc", "3g", 0.7655, 0, 0.5], ["W", "1a", 0, 0, 0], ["Te", "2d", "1/3", "2/3", 0.5]], "relaxed_in": "r²SCAN", "starting_structure": "a calculated one from the Alexandria database"}, "values": {"mean_charges_e": {"Sc": 1.27, "W": -4.03, "Te": -1.81}, "charges_of_unlike_sites_e": {"Sc1": 1.31, "Sc2": 1.23}, "mean_basin_volumes_Å3": {"Sc": 13.9, "W": 45.5, "Te": 38.9}}, "ground_state": {"method": "r²SCAN", "program": "our DFT code", "energy_above_hull_meV_per_atom": 30, "magnetic_order": "none"}, "run_times": {"this_property": ["Our DFT code, r²SCAN single point with Bader charges (9 atoms, 588 k-points): 46 s on 4 vCPUs (AMD EPYC)."]}}